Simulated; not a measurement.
{"formula": "Sr4Ti3NbO12", "space_group": "Im-3m", "property": "band gap", "method": {"name": "HSE06, without phonons or spin–orbit coupling", "program": "dft", "known_error": "In our tests HSE06 closed several narrow gaps, of up to 0.3 eV, and an optical one of 0.75 eV. A zero can also be false where the real crystal has a lower symmetry."}, "notes": ["No moments were allowed, so a gap that needs them would be missed.", "The calculation keeps the crystal's symmetry, so it could miss a gap that needs orbitals or charges to order, or atoms to pair."], "caution": "The crystal's structure or ground state is in some doubt; see the notes after the results.", "values": {"band_gap_eV": 0.0}, "structure": {"cell": {"a": 7.89}, "sites": [["Sr", "8c", 0.25, 0.25, 0.25], ["Ti", "6b", 0, 0.5, 0.5], ["Nb", "2a", 0, 0, 0], ["O", "12d", 0.25, 0, 0.5], ["O", "12e", 0.2507, 0, 0]], "relaxed_in": "r²SCAN+U (U = 1.4 eV on Ti)", "starting_structure": "a calculated one from the Alexandria database"}, "ground_state": {"method": "r²SCAN+U", "program": "dft", "energy_above_hull_meV_per_atom": 4, "band_gap_eV": 0.0, "magnetic_order": "none", "kind_of_order_is_decided_in_this_method": false}, "notes_on_the_results": {"notes": ["The remaining notes are on the crystal's structure and ground state.", "The magnetic order is undecided, since the lowest states are too close to rank with confidence.", "The ground state's Fermi level lies about 0.4 eV above a gap of about 2.6 eV, with 1 electron between them for every 20 atoms. A functional without exact exchange, or a high symmetry, can spread out a carrier that the real crystal traps.", "The crystal comes out as a metal with its U, which suits insulators: a U favours moments, and an order of charges or orbitals that would open a gap can be missed."]}, "run_times": {"this_property": ["HSE06 single point, 2 runs (20 atoms, 4×4×4 k-mesh): 18 to 22 s each on 16 vCPUs (AMD EPYC)."]}}